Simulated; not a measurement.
{"formula": "ZnS2", "space_group": "Pa-3", "property": "relaxed structure and ground state", "method": {"name": "r²SCAN+D4", "program": "dft", "in_general": "The crystal is relaxed with density functional theory in a plane-wave PAW code, using r²SCAN+D4, with spin. That is r²SCAN, a meta-GGA functional, with the D4 correction for dispersion forces. DFT starts from a learned potential's guess (PET-MAD or PET-OMat) where that lies near the starting structure, and from the starting structure too where the guess goes far. A few collinear magnetic orders are tried wherever a moment survives, and the relaxation keeps the starting symmetry unless such an order lowers it. All this is at 0 K, for perfectly ordered crystals, without zero-point energy, spin–orbit coupling or a Hubbard U. D4 adds an attraction between pairs of atoms, whose strength goes by their elements, their numbers of neighbours and their estimated charges, and a term for triples. For many elements the pairs' strength can change abruptly with the number of neighbours, which put steps of up to 40 meV per atom in the energies of their measured crystals as we scaled the cells. Such steps turned up with Be, Na, Mg, K, Ca, Cr, Mn, Fe, Co, Ni, Rb, Sr, Tc, Ru, Pd, In, Sn, Cs, Ba, Eu, Re, Os, Tl and Pb, though seldom with some of them. Smaller ones, of up to about 7 meV per atom, also turned up with some of the other elements, most often Mo and W."}, "values": {"volume_Å3_per_atom": 17.3, "density_g_per_cm3": 4.14, "formation_energy_eV_per_atom": -0.539, "band_gap_eV": 1.81, "least_direct_gap_eV": 1.96, "magnetic_order": "none"}, "structure": {"cell": {"a": 5.922}, "sites": [["Zn", "4a", 0, 0, 0], ["S", "8c", 0.3992, 0.3992, 0.3992]], "relaxed_in": "r²SCAN+D4", "starting_structure": "a calculated one from the Materials Project", "before_relaxation": {"space_group": "Pa-3", "cell": {"a": 5.945}, "sites": [["Zn", "4a", 0, 0, 0], ["S", "8c", 0.3998, 0.3998, 0.3998]]}}, "notes_on_the_results": {"notes": ["Relaxed ZnS₂: space group Pa-3, 12 atoms in the primitive cell, 17.30 Å³ per atom, 4.14 g/cm³", "Neighbours: Zn has 6 S at 2.51 Å [ZnS₆ octahedron, angles 87 to 93°]. S has 1 S at 2.07 Å and 3 Zn at 2.51 Å.", "Formation energy: −0.539 eV per atom, from hcp Zn (space group P6_3/mmc) and orthorhombic S₈ (space group Fddd).", "Magnetism: no moments survive from a start with parallel spins.", "Band gap (r²SCAN+D4): 1.81 eV, indirect, from Γ to a point near k = (0.23, 0.23, 0.23). The least direct gap is 1.96 eV, at Γ. Here k is in the reciprocal axes of the conventional cell."]}, "run_times": {"this_calculation": ["r²SCAN+D4 single point, 2 runs (12 atoms): 5 s (54 k-points, spin-polarised) and 5 s (250 k-points) on 4 vCPUs (AMD EPYC).", "r²SCAN+D4 relaxation (12 atoms, 54 k-points, 5 steps): 4 s on 4 vCPUs (AMD EPYC).", "r²SCAN+D4 single point with band energies, 3 runs (12 atoms, 54 k-points): from 4 s (bands at 9 k-points) to 6 s (bands at 32 k-points) on 4 vCPUs, summing to 14 s.", "Together these used 1.9 vCPU-minutes."]}}